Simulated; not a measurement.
{"formula": "RbK2PtO4", "space_group": "I-4m2", "property": "orbital make-up of the electronic states", "method": {"name": "r²SCAN, with Löwdin's projections of the states", "program": "our DFT code", "known_error": "In our tests on 61 crystals, our DFT code and VASP agreed within 0.05 eV on a centre and 1 point on a share nine times in ten, but another choice of orbitals often changes a share by 10 to 60% of itself, and typically moves a centre by 0.1 eV, or by 0.3 for an early metal's d and 0.7 for a metal's p."}, "notes": ["Our DFT code projects the states on free atoms' orbitals, made orthogonal by Löwdin's method, and our own script averages over energy, so counts and shares are approximate.", "A shell's centre is the mean energy of the middle 80% of its filled states, over all its element's atoms, and its marks are the means around their 10% and 90% points. Its count includes its share of the bonds, so a formally empty shell has one too.", "What a shell has below the lowest energy that is counted, as in the 2s bands of N, O and F, is left out, so its count can be short.", "Energies are from the valence-band top, and states are counted down to −12 eV, or −17 for Rb 4p and K 3p. A shell may have gaps between its marks, so its centre is a mean and needn't be a level. Weight in a distant band can pull a mark far out, and the centre too.", "The shares of the highest filled and the lowest empty state are means over any states that are degenerate with them. Those within 0.3 eV can differ, since a flatter band nearby can outweigh that state.", "The rest of the states lies in shells that aren't named, such as most elements' outer s, or in no orbital, as between the atoms. Most metals' empty p shells aren't projected on, so their neighbours' counts and shares take in part of that weight.", "These states are calculated without spin–orbit coupling, which would split Pt 5d and Rb 4p.", "The remaining notes are on the crystal's structure and ground state.", "With spin–orbit coupling a gap in r²SCAN is usually too narrow, so it needn't be nearer the real one than the gap without.", "The magnetic orders were compared without spin–orbit coupling, which is strong on Pt, and can change which is lowest.", "r²SCAN can choose the wrong magnetic order, or give one to a crystal that really has none."], "caution": "The crystal's structure or ground state is in some doubt; see the notes after the results.", "structure": {"cell": {"a": 6.392, "c": 7.218}, "sites": [["Rb", "2a", 0, 0, 0], ["K", "2b", 0, 0, 0.5], ["K", "2c", 0, 0.5, 0.25], ["Pt", "2d", 0, 0.5, 0.75], ["O", "8h", 0.2916, 0.7916, 0.25]], "relaxed_in": "r²SCAN", "starting_structure": "a calculated one from the Alexandria database"}, "values": {"filled_shells": {"Rb 4p": {"electrons_per_atom": 5.9, "centre_eV": -9.62, "lower_mark_eV": -9.7, "upper_mark_eV": -9.4}, "K 3p": {"electrons_per_atom": 6.0, "centre_eV": -12.81, "lower_mark_eV": -13.1, "upper_mark_eV": -12.6}, "Pt 5d": {"electrons_per_atom": 7.4, "centre_eV": -4.49, "lower_mark_eV": -6.2, "upper_mark_eV": -1.2}, "O 2p": {"electrons_per_atom": 4.9, "centre_eV": -2.32, "lower_mark_eV": -5.6, "upper_mark_eV": -0.5}}, "shares_within_0.3_eV_of_the_valence_band_top_percent": {"O 2p": 77, "Pt 5d": 20, "the rest": 4}, "shares_within_0.3_eV_of_the_conduction_band_bottom_percent": {"O 2p": 63, "Pt 5d": 32, "the rest": 5}, "shares_of_the_highest_filled_state_percent": {"O 2p": 69, "Pt 5d": 28, "the rest": 3}, "shares_of_the_lowest_empty_state_percent": {"O 2p": 63, "Pt 5d": 31, "the rest": 6}}, "ground_state": {"method": "r²SCAN", "program": "our DFT code", "energy_above_hull_meV_per_atom": 3, "magnetic_order": "antiferromagnetic"}, "notes_on_the_results": {"notes": ["The highest energy at which Rb 4p holds most of the states is −9.47 eV, and the next band begins 3.05 eV above that. The highest energy at which K 3p holds most of the states is −12.57 eV, and the next band begins 2.80 eV above that.", "The remaining notes are on the crystal's structure and ground state.", "Without a U, the gap in r²SCAN of a compound with moments on an open d shell can be several times too narrow."]}, "run_times": {"this_property": ["Our DFT code, r²SCAN single point with density of states (16 atoms, 100 k-points, 648-point k-mesh for the density of states, spin-polarised): 45 s on 16 vCPUs (Intel Xeon)."]}}